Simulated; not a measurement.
{"formula": "PtSnSe4", "space_group": "P2/m", "property": "phonon spectrum", "method": {"name": "harmonic phonons by finite displacements in r²SCAN+rVV10", "program": "The DFT code for the forces and phonopy 4.13 for the interpolation, with our own scripts for the force constants and sums", "known_error": "In our tests of r²SCAN on insulators without moments, the highest optical frequency at Γ, without any longitudinal shift, was typically 1.3% from the measured one (91 crystals) and the entropy at 298 K 1.2% (62), with nine in ten within about 6 and 4%, but one soft polar mode was 30% too low."}, "notes": ["The force constants are from frozen waves at 8 distinct wavevectors, on a superlattice that is at least 7 Å across.", "The LO–TO splitting is from Born charges and ε∞ found by perturbation theory with r²SCAN.", "The optical frequencies at Γ are without the shift of the longitudinal modes.", "The sums over the modes are given whether or not the crystal survives to each temperature, and leave out anharmonicity and thermal expansion.", "An instability between the calculated wavevectors could be missed, as could a weak one to a uniform strain.", "The Debye temperature is that of a Debye spectrum with the same mean frequency, and can lie far from the usual one, which rests on the sound waves.", "The dispersion's lines are in the reciprocal axes of the conventional cell, and run from Γ up to the wave that doubles the primitive cell. A point with * is interpolated, which is least sure for the lowest branches, and can make a real mode imaginary. At ζ = 0 the longitudinal modes have their shift for that direction. On a superlattice under 10 Å across, a low mode with * can be off by half or more, as one was in our test of HfVGe.", "Wavevectors q are in the reciprocal axes of the conventional cell.", "The values leave out spin–orbit coupling."], "caution": "Some of these results are doubtful; see the notes after them.", "values": {"has_imaginary_modes": false, "highest_frequency_cm-1": 236, "optical_frequencies_at_gamma_cm-1": [86, 88, 131, 135, 159, 167, 171, 174, 185, 191, 206, 206, 210, 221, 234], "highest_longitudinal_frequency_at_gamma_cm-1": 235, "frequencies_at_zone_boundary_cm-1": {"q = (0, 0, 1/2)": [20, 27, 35, 81, 86, 132, 140, 150, 168, 168, 173, 190, 195, 204, 206, 206, 227, 234], "q = (1/2, 0, 1/2)": [38, 42, 61, 62, 91, 107, 140, 161, 170, 173, 175, 192, 196, 203, 204, 213, 220, 230], "q = (1/2, 0, 0)": [46, 47, 58, 62, 94, 115, 148, 159, 170, 175, 180, 194, 198, 204, 205, 208, 218, 236], "q = (0, 1/2, 0)": [53, 75, 104, 116, 126, 139, 159, 159, 168, 168, 181, 188, 192, 193, 202, 210, 212, 219], "q = (0, 1/2, 1/2)": [60, 79, 110, 115, 123, 135, 160, 167, 169, 175, 184, 189, 193, 195, 198, 208, 212, 221], "q = (1/2, 1/2, 1/2)": [64, 79, 84, 97, 138, 141, 149, 149, 167, 168, 185, 191, 192, 197, 202, 210, 220, 224], "q = (1/2, 1/2, 0)": [68, 84, 89, 101, 138, 143, 144, 149, 164, 166, 180, 188, 192, 200, 200, 204, 222, 228]}, "dispersion_cm-1": {"(ζ, 0, 0)": {"ζ = 0": [0, 0, 0, 86, 88, 131, 150, 159, 167, 171, 174, 190, 191, 206, 206, 210, 232, 235], "ζ = 1/8*": [10, 17, 28, 82, 86, 133, 147, 162, 166, 171, 175, 189, 194, 205, 206, 210, 231, 234], "ζ = 1/4*": [21, 33, 55, 73, 79, 139, 139, 164, 168, 171, 177, 189, 197, 203, 205, 210, 227, 235], "ζ = 3/8*": [33, 47, 60, 71, 79, 126, 145, 161, 170, 173, 179, 192, 200, 201, 204, 209, 221, 235], "ζ = 1/2": [46, 47, 58, 62, 94, 115, 148, 159, 170, 175, 180, 194, 198, 204, 205, 208, 218, 236]}, "(0, ζ, 0)": {"ζ = 0": [0, 0, 0, 86, 96, 131, 135, 159, 167, 174, 183, 185, 191, 206, 210, 215, 221, 234], "ζ = 1/8*": [17, 30, 51, 82, 105, 134, 138, 159, 168, 172, 184, 184, 193, 203, 207, 215, 219, 230], "ζ = 1/4*": [33, 57, 79, 94, 123, 131, 151, 160, 168, 168, 183, 184, 197, 198, 202, 214, 217, 223], "ζ = 3/8*": [47, 73, 88, 121, 125, 135, 157, 164, 166, 167, 182, 184, 189, 196, 207, 209, 214, 219], "ζ = 1/2": [53, 75, 104, 116, 126, 139, 159, 159, 168, 168, 181, 188, 192, 193, 202, 210, 212, 219]}, "(0, 0, ζ)": {"ζ = 0": [0, 0, 0, 87, 88, 131, 136, 159, 167, 171, 174, 185, 191, 206, 206, 210, 223, 234], "ζ = 1/8*": [8, 10, 13, 86, 88, 131, 136, 158, 167, 171, 173, 186, 191, 205, 206, 210, 224, 234], "ζ = 1/4*": [14, 19, 24, 84, 87, 131, 138, 155, 166, 171, 173, 188, 192, 205, 206, 209, 226, 234], "ζ = 3/8*": [19, 25, 32, 82, 86, 132, 140, 152, 166, 170, 173, 190, 194, 204, 206, 207, 227, 234], "ζ = 1/2": [20, 27, 35, 81, 86, 132, 140, 150, 168, 168, 173, 190, 195, 204, 206, 206, 227, 234]}}, "density_of_states": {"bin_width_cm-1": 20, "percent_of_modes": [0, 3, 5, 7, 6, 5, 7, 8, 16, 19, 17, 7]}, "mean_frequency_cm-1": 155, "mean_frequency_by_element_cm-1": {"Pt": 144, "Sn": 138, "Se": 161}, "debye_temperature_of_the_mean_frequency_K": 297, "widest_gap_cm-1": 0, "zero_point_energy_meV_per_atom": 28.7, "vibrational_free_energy_meV_per_atom": {"50 K": 28, "100 K": 24, "200 K": 3, "298 K": -28, "600 K": -168, "1000 K": -413}, "vibrational_entropy_J_per_K_mol_atoms": {"50 K": 4.1, "100 K": 12.4, "200 K": 26.1, "298 K": 35.3, "600 K": 52.3, "1000 K": 64.9}, "isochoric_heat_capacity_J_per_K_mol_atoms": {"50 K": 7.5, "100 K": 16.6, "200 K": 22.3, "298 K": 23.7, "600 K": 24.6, "1000 K": 24.8}, "isochoric_specific_heat_at_298_K_J_per_g_K": 0.226, "mean_on_site_force_constant_N_per_m": {"Pt": 287, "Sn": 161, "Se": 132}, "rms_displacement_along_one_axis_at_298_K_Å": {"Pt": 0.082, "Sn": 0.101, "Se": 0.096}, "rms_displacement_along_one_axis_at_0_K_Å": {"Pt": 0.029, "Sn": 0.038, "Se": 0.04}, "rms_displacement_by_axis_at_298_K_Å": {"Pt": {"a": 0.068, "b": 0.066, "c": 0.105}, "Sn": {"a": 0.079, "b": 0.08, "c": 0.135}, "Se": {"a": 0.088, "b": 0.087, "c": 0.111}}}, "structure": {"cell": {"a": 6.519, "b": 3.78, "c": 5.784, "beta": 91.2}, "sites": [["Pt", "1a", 0, 0, 0], ["Sn", "1e", 0.5, 0.5, 0], ["Se", "2m", 0.3171, 0, 0.2601], ["Se", "2n", 0.1432, 0.5, 0.763]], "relaxed_in": "r²SCAN+rVV10", "starting_structure": "a calculated one from the Open Quantum Materials Database"}, "ground_state": {"method": "r²SCAN+rVV10", "program": "dft", "energy_above_hull_meV_per_atom": 13, "magnetic_order": "none"}, "notes_on_the_results": {"notes": ["The zone's boundary is listed only where a wave doubles the cell. The softest mode there has 47% of its kinetic energy on Se, 32% on Pt and 21% on Sn, and moves the atoms mostly along b.", "The spectrum has no gap wider than 6 cm⁻¹.", "The displacements are rough, since they rest on long waves that slide layers, chains or molecules past one another.", "The remaining notes are on the crystal's structure and ground state.", "The crystal's relaxation moved far from the starting structure.", "The crystal lies 13 meV per atom above another structure of this formula, one from our own calculations in space group P-1.", "At its size, the gap in r²SCAN+rVV10 is typically 20 to 40% too narrow, by our tests, and can be under half the real one."]}, "run_times": {"this_property": ["r²SCAN+rVV10 single point (6 atoms, 384 k-points): 34 s on 4 vCPUs (AMD EPYC).", "r²SCAN+rVV10 single point, 58 runs: from 10 s (6 atoms, 384 k-points) to 77 s (12 atoms, 192 k-points) on 16 vCPUs, summing to 24 min.", "r²SCAN DFPT permittivity and Born charges with their ground state (6 atoms, 168 k-points, 672-point k-mesh for the density and further k-points of its own for the field's response): 69 s on 16 vCPUs (AMD EPYC).", "phonopy, phonon spectrum and thermal properties from given force constants (6 atoms): 1 s on 4 vCPUs (Intel Xeon).", "phonopy, phonon density of states from given force constants (6 atoms): 2 s on 4 vCPUs (Intel Xeon).", "phonopy, phonon dispersion from given force constants (6 atoms): 1 s on 4 vCPUs (Intel Xeon).", "Together these used 6.9 vCPU-hours."]}}